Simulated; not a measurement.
{"formula": "BiNbO4", "space_group": "Pnna", "property": "formation and cohesive energy", "units": {"formation energy": "eV per atom", "cohesive energy": "eV per atom"}, "notes": ["The measured volume is a single paper's, mostly at room temperature, and other papers' can differ from it by 1 or 2%.", "These energies are for 0 K, without zero-point motion, and without spin–orbit coupling unless their method names it.", "The starting structure is a measured one from the Crystallography Open Database, with 24 atoms in the primitive cell.", "A method without structure_from relaxed the crystal itself. Its time sums all of its runs on this crystal, with any search of magnetic orders. A method with structure_from starts from that ground state, whose runs its time leaves out, and so does one with relaxed_again_from, which then relaxes the crystal by its own method. Runs on elements and free atoms, which many crystals share, are mostly left out too. Machines differ, so like runs' times can differ severalfold. K-points are counted before symmetry."], "calculated": {"the local density approximation": [{"method": "LDA", "program": "dft", "notes": ["Its PAW files were made for PBE, and in tests two programs' LDA formation energies typically differed by 0.01 eV per atom, and by 0.02 in oxides."], "values": {"formation energy": -2.418}, "volume_above_measured_percent": -3.3, "vCPU_hours": 0.25, "longest_run": "LDA relaxation (24 atoms, 36 k-points, 7 steps): 73 s on 4 vCPUs (Intel Xeon)"}], "GGAs": [{"method": "BLYP", "program": "dft", "values": {"formation energy": -2.212}, "volume_above_measured_percent": 9.5, "vCPU_hours": 0.3, "longest_run": "BLYP single point with band energies (24 atoms, 24 k-points, bands at 29 k-points): 76 s on 4 vCPUs (Intel Xeon)"}, {"method": "PBE", "program": "dft", "values": {"formation energy": -2.11}, "volume_above_measured_percent": 4.8, "vCPU_hours": 0.31, "longest_run": "PBE single point with band energies (24 atoms, 24 k-points, bands at 31 k-points): 79 s on 4 vCPUs (Intel Xeon)"}, {"method": "PBEsol", "program": "dft", "values": {"formation energy": -2.169}, "volume_above_measured_percent": -0.2, "vCPU_hours": 0.38, "longest_run": "PBEsol single point (24 atoms, 120 k-points): 79 s on 4 vCPUs (Intel Xeon)"}, {"method": "revPBE", "program": "dft", "values": {"formation energy": -1.967}, "volume_above_measured_percent": 8.3, "vCPU_hours": 0.34, "longest_run": "revPBE single point (24 atoms, 120 k-points): 93 s on 4 vCPUs (Intel Xeon)"}, {"method": "RPBE", "program": "dft", "values": {"formation energy": -1.963}, "volume_above_measured_percent": 9.7, "vCPU_hours": 0.33, "longest_run": "RPBE relaxation (24 atoms, 24 k-points, 8 steps): 96 s on 4 vCPUs (Intel Xeon)"}], "GGAs with dispersion forces": [{"method": "PBE+D3", "program": "dft", "values": {"formation energy": -2.139}, "volume_above_measured_percent": 1.3, "vCPU_hours": 0.27, "longest_run": "PBE+D3 single point (24 atoms, 120 k-points): 85 s on 4 vCPUs (Intel Xeon)"}, {"method": "revPBE+D3", "program": "dft", "values": {"formation energy": -2.031}, "volume_above_measured_percent": 1.0, "vCPU_hours": 0.31, "longest_run": "revPBE+D3 single point (24 atoms, 120 k-points): 86 s on 4 vCPUs (Intel Xeon)"}], "meta-GGAs": [{"method": "r²SCAN", "program": "dft", "values": {"formation energy": -2.304, "cohesive energy": 5.65}, "volume_above_measured_percent": 1.2, "vCPU_hours": 0.39, "longest_run": "r²SCAN single point (24 atoms, 24 k-points, spin-polarised): 75 s on 4 vCPUs (Intel Xeon)"}, {"method": "r²SCAN+D3", "program": "dft", "values": {"formation energy": -2.322}, "volume_above_measured_percent": -0.3, "vCPU_hours": 0.32, "longest_run": "r²SCAN+D3 single point with band energies (24 atoms, 24 k-points, bands at 19 k-points): 66 s on 4 vCPUs (Intel Xeon)"}, {"method": "r²SCAN+D4", "program": "dft", "values": {"formation energy": -2.353}, "volume_above_measured_percent": 0.1, "vCPU_hours": 0.29, "longest_run": "r²SCAN+D4 single point with band energies (24 atoms, 24 k-points, bands at 16 k-points): 63 s on 4 vCPUs (Intel Xeon)"}, {"method": "r²SCAN+rVV10", "program": "dft", "values": {"formation energy": -2.354, "cohesive energy": 5.81}, "volume_above_measured_percent": -0.5, "vCPU_hours": 0.4, "longest_run": "r²SCAN+rVV10 single point (24 atoms, 24 k-points, spin-polarised): 77 s on 4 vCPUs (Intel Xeon)"}, {"method": "r²SCAN+rVV10, corrected for spin–orbit coupling", "program": "dft", "structure_from": "r²SCAN+rVV10", "spin_orbit_shift_from": {"formation energy": "r²SCAN+rVV10+SOC"}, "values": {"formation energy": -2.278}, "vCPU_hours": 0.25, "longest_run": "r²SCAN+rVV10+SOC single point with band energies (24 atoms, 16 k-points, bands at 15 k-points): 32 s on 16 vCPUs (Intel Xeon)"}, {"method": "r²SCAN, corrected for spin–orbit coupling", "program": "dft", "structure_from": "r²SCAN", "spin_orbit_shift_from": {"formation energy": "r²SCAN+SOC"}, "values": {"formation energy": -2.227}, "vCPU_hours": 0.21, "longest_run": "r²SCAN+SOC single point with band energies (24 atoms, 18 k-points, with a search for the band edges over many further k-points): 34 s on 16 vCPUs (AMD EPYC)"}], "hybrid functionals": [{"method": "B3LYP", "program": "dft", "values": {"formation energy": -2.289}, "volume_above_measured_percent": 5.2, "vCPU_hours": 1.1, "longest_run": "B3LYP relaxation (24 atoms, 8 k-points, 8 steps): 2.0 min on 16 vCPUs (Intel Xeon)"}, {"method": "HSE06", "program": "dft", "values": {"formation energy": -2.144}, "volume_above_measured_percent": 1.1, "vCPU_hours": 1.1, "longest_run": "r²SCAN single point (24 atoms, 24 k-points, spin-polarised): 75 s on 4 vCPUs (Intel Xeon)"}, {"method": "HSE06+D3", "program": "dft", "values": {"formation energy": -2.143}, "volume_above_measured_percent": -2.5, "vCPU_hours": 0.67, "longest_run": "r²SCAN+rVV10 single point (24 atoms, 24 k-points, spin-polarised): 77 s on 4 vCPUs (Intel Xeon)"}, {"method": "HSEsol", "program": "dft", "values": {"formation energy": -2.208}, "volume_above_measured_percent": -2.1, "vCPU_hours": 2.1, "longest_run": "HSEsol relaxation (24 atoms, 8 k-points, 8 steps): 3.9 min on 16 vCPUs (Intel Xeon)"}, {"method": "PBE0", "program": "dft", "values": {"formation energy": -2.166}, "volume_above_measured_percent": 1.0, "vCPU_hours": 0.66, "longest_run": "r²SCAN single point (24 atoms, 24 k-points, spin-polarised): 75 s on 4 vCPUs (Intel Xeon)"}, {"method": "r²SCAN0", "program": "dft", "values": {"formation energy": -2.293}, "volume_above_measured_percent": -0.8, "vCPU_hours": 0.63, "longest_run": "r²SCAN single point (24 atoms, 24 k-points, spin-polarised): 75 s on 4 vCPUs (Intel Xeon)"}, {"method": "r²SCANh", "program": "dft", "values": {"formation energy": -2.298}, "volume_above_measured_percent": 0.5, "vCPU_hours": 0.56, "longest_run": "r²SCAN single point (24 atoms, 24 k-points, spin-polarised): 75 s on 4 vCPUs (Intel Xeon)"}, {"method": "HSE06, corrected for spin–orbit coupling", "program": "dft", "structure_from": "HSE06", "spin_orbit_shift_from": {"formation energy": "r²SCAN+SOC"}, "values": {"formation energy": -2.067}, "vCPU_hours": 1.6, "longest_run": "HSE06+SOC single point with band energies (24 atoms, 18 k-points, bands at 2 k-points): 2.6 min on 32 vCPUs (AMD EPYC)"}]}}